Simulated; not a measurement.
{"formula": "CsScP2S7", "space_group": "C2", "property": "effective masses", "method": {"name": "r²SCAN+rVV10 without spin–orbit coupling or phonons, as the bare bands' conductivity masses, averaged over each edge's carriers at 300 K", "program": "The DFT code and BoltzTraP2 26.3.1", "known_error": "In our tests against HSE06 with spin–orbit coupling, r²SCAN's mean masses were 8% off for the electrons of 12 semiconductors and 13% off for the holes of nine, which were mostly too light."}, "notes": ["A carrier's mass is the harmonic mean over directions.", "The distance to the next band is the least at one k-point, among the states within 0.1 eV of the edge.", "The remaining notes are on the crystal's structure and ground state.", "The gap in r²SCAN+rVV10 is typically 20 to 30% too narrow, by our tests."], "values": {"electron_mass_mₑ": 0.88, "electron_masses_by_direction_mₑ": {"normal to the bc plane": 0.52, "along b": 0.75, "along c": 7.7}, "electron_density_of_states_mass_mₑ": 1.7, "effective_density_of_conduction_states_at_300_K_per_cm3": 5.6e+19, "conduction_bottom_at": "Γ", "distance_to_the_next_conduction_band_eV": 0.4, "hole_mass_mₑ": 2.4, "hole_masses_by_direction_mₑ": {"at 9° from [10−1]": 1.5, "at 7° from [101]": 3.1, "along b": 4.0}, "hole_density_of_states_mass_mₑ": 2.7, "effective_density_of_valence_states_at_300_K_per_cm3": 1.1e+20, "valence_top_at": "Γ", "distance_to_the_next_valence_band_eV": 0.16}, "structure": {"cell": {"a": 8.748, "b": 9.803, "c": 6.643, "beta": 98.45}, "sites": [["Cs", "2a", 0, 0, 0], ["Sc", "2b", 0, 0.6077, 0.5], ["P", "4c", 0.1946, 0.2539, 0.5877], ["S", "2b", 0, 0.1216, 0.5], ["S", "4c", 0.1277, 0.4166, 0.7385], ["S", "4c", 0.1651, 0.6362, 0.2134], ["S", "4c", 0.2037, 0.7831, 0.6622]], "relaxed_in": "r²SCAN+rVV10", "starting_structure": "a calculated one from the Open Quantum Materials Database"}, "ground_state": {"method": "r²SCAN+rVV10", "program": "dft", "energy_above_hull_meV_per_atom": 0, "magnetic_order": "none"}, "run_times": {"this_property": ["r²SCAN+rVV10 single point with band energies, 5 runs (11 atoms, 36 k-points): from 7 s (bands at 63 k-points) to 18 s (bands at 320 k-points) on 16 vCPUs (AMD EPYC), summing to 68 s.", "r²SCAN+rVV10 single point with band energies (11 atoms, 36 k-points, bands at 1 k-point): 10 s on 4 vCPUs (AMD EPYC).", "BoltzTraP2, band interpolation and Boltzmann transport (11 atoms, 5 bands, 592 irreducible k-points): 6 s on 4 vCPUs (Intel Xeon).", "Together these used 19 vCPU-minutes."]}}